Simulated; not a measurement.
{"step": "CHCHCHCHC* + O* → CCHCHCHC* + OH*", "face": "Pt(111)", "about": "Part of a network of reactions for the thermal atomic layer deposition of Pt on itself. The slab was cut from the crystal at rev-vdW-DF2's lattice (a = 3.954 Å), and is 6.8 Å thick, with its lowest 50% of atoms held. In rev-vdW-DF2's tests of this slab with Cl, CO and an adatom, a finer k-mesh than the energies' moved an energy of adsorption by up to 0.02 eV (1.5%), a wider cell (where the site was the same) by 0.03 eV (1.7%), and more held layers by 0.04 eV (2.7%), where the percentages are of those energies' mean size.", "method": "Plane-wave PAW DFT in our DFT code. rev-vdW-DF2 made the structures and vibrations, from starts that learned potentials proposed, and r²SCAN+rVV10, optB88-vdW and RPBE are single points on those structures. optB88-vdW is close kin to rev-vdW-DF2, so their agreement shows little, and RPBE has no dispersion, so it binds large fragments too weakly. A star marks what is adsorbed. Each fragment is alone in its cell on a clean face, where a film that grows is crowded and rough. Energies are electronic, with no zero-point energy unless they say so. The slab is Pt76, with its lowest 38 atoms held, in a cell of 1.29 nm² by 25 Å, with a dipole correction. Its k-mesh is 2×2 shifted for structures and 3×3 shifted for energies, which are extrapolated from a Gaussian smearing of 0.2 eV. Each energy had a search for lower electronic states. rev-vdW-DF2's also tested for a magnet, and the other methods have spin only where it found one. Wavenumbers are with the slab held still, so by the reduced mass the stretch of a bond to one of its atoms is too low, by up to about half where that atom is much the lighter. Reactants and products are each at their lowest found, and apart, from runs that aren't among those timed here. Atoms count as bonded within 1.22 times the sum of their covalent radii plus 0.1 Å, and hollows of different stacking aren't told apart.", "search": "The learned potential PET-MAD began 18 scans and 40 guesses with the bonds half made, and refined the lowest, which it also tried at 24 other places. Another learned potential climbed from 32 copies of the lowest tops. DFT tried 4 of the lowest paths, and a lower one may exist. Moves between sites and conformers are taken to be faster than the step. One calculator jumped between all these structures, which is the likely cause of any warning on its trajectory's energy.", "known_errors": ["Against 15 barriers of small molecules on Ru, Rh, Ir and NiAl, derived from measurements (three are those of functionals that match molecular beams, one of them RPBE), the mean absolute error was 0.41 eV (46% of the mean size) in rev-vdW-DF2, 0.50 (55%) in r²SCAN+rVV10, 0.35 (39%) in optB88-vdW and 0.16 (18%) in RPBE. On average rev-vdW-DF2 put the 7 from the gas 0.56 eV (77%) too low, the 5 splittings on the surface 0.29 eV (31%) too low and the 3 recombinations 0.28 eV (22%) too high. In rev-vdW-DF2, 29 differences between them of over 0.2 eV (0.87 on average) were 58% off, and 86% had the right sign. So rev-vdW-DF2 missed our pass mark (0.2 eV and 25%, with differences under 50% off and 85% right in sign). RPBE met it. Trends between faces are barely tested. No measured case had a halogen, a precursor or a large ligand, or was on Mo or a silicide.", "A random 162 steps were searched again on PET-MAD alone, about three times as hard and from another seed. In rev-vdW-DF2 its top was over 0.1 eV lower (about 14% of a typical barrier) in 24, and that much higher in 11. Only 10 of the lower ones were converged saddles that lead to the products, and those were at most 0.5 eV lower.", "As a test of the program alone, VASP made r²SCAN+rVV10 single points on the same structures for 1099 steps of smaller fragments without spin. Its barriers differed from our DFT code's by a mean 0.004 eV (0.6% of their mean size), and by at most 0.03."], "outcome": "The top is a saddle that was converged on DFT's forces, with a negative curvature along its mode. DFT relaxations from its two sides gave the structures before and after it. Those could stop at 0.05 eV/Å, so either may be a shelf and no true minimum.", "top_above_the_reactants_eV": {"rev-vdW-DF2": 1.31, "r²SCAN+rVV10": 1.44, "optB88-vdW": 1.33, "RPBE": 1.29, "range": "0.15 eV, 11% of their mean size (0.13 eV without RPBE)"}, "reaction_energy_eV": {"rev-vdW-DF2": -0.13, "r²SCAN+rVV10": 0.04, "optB88-vdW": -0.24, "RPBE": -0.48, "range": "0.52 eV, 234% of their mean size (0.28 eV without RPBE)", "signs": "differ"}, "rates": {"about": "By transition-state theory, at kT/h over the highest in free energy of the top and the two sides, with no tunnelling, diffusion or count of equivalent paths. Where two fragments meet, a constant is per site, and is to be multiplied by both coverages. The adsorbate's atoms vibrate harmonically on a rigid slab, with imaginary modes and those under 50 cm⁻¹ raised to that, which understates the entropy of what is loosely bound.", "°C": [200, 300, 400], "forward": {"rev-vdW-DF2_zero_point_change_to_the_top_eV": -0.14, "rev-vdW-DF2_prefactor_over_the_top_at_300_°C_per_s": "1.2e+13", "log10_rate_constant_per_s": {"rev-vdW-DF2": [0.6, 2.8, 4.4], "r²SCAN+rVV10": [-0.8, 1.7, 3.4], "optB88-vdW": [0.4, 2.6, 4.2], "RPBE": [0.8, 3.0, 4.5], "range": [1.6, 1.3, 1.1], "range_without_RPBE": [1.4, 1.1, 1.0]}}, "backward": {"rev-vdW-DF2_zero_point_change_to_the_top_eV": -0.12, "rev-vdW-DF2_prefactor_over_the_top_at_300_°C_per_s": "8.6e+11", "log10_rate_constant_per_s": {"rev-vdW-DF2": [-2.1, 0.3, 2.1], "r²SCAN+rVV10": [-1.7, 0.7, 2.4], "optB88-vdW": [-3.5, -0.8, 1.1], "RPBE": [-5.6, -2.6, -0.4], "range": [3.9, 3.3, 2.8], "range_without_RPBE": [1.8, 1.5, 1.3]}}}, "in_rev-vdW-DF2": {"apart": {"CHCHCHCHC*": "C to 3 Pt; C to 1 Pt (×3); C to 2 Pt", "O*": "O to 3 Pt", "CCHCHCHC*": "C to 3 Pt (×2)", "OH*": "O to 2 Pt"}, "along_the_path": {"before": {"eV_against_the_top_on_the_structures_mesh": -0.91, "parting_C8–H9_Å": 1.1, "forming_H9–O10_Å": 2.27, "bonded": "C to 3 Pt; C to 1 Pt (×2); C to 2 Pt; O to 3 Pt"}, "top": {"eV_against_the_top_on_the_structures_mesh": 0.0, "parting_C8–H9_Å": 1.39, "forming_H9–O10_Å": 1.26, "bonded": "C to 3 Pt; C to 1 Pt (×3); C to 2 Pt; O to 2 Pt"}, "after": {"eV_against_the_top_on_the_structures_mesh": -1.32, "parting_C8–H9_Å": 2.84, "forming_H9–O10_Å": 0.98, "bonded": "C to 3 Pt (×2); O to 2 Pt"}}, "at_the_top": {"bonds_to_the_slab_Å": {"C1–Pt(s)": [1.98, 1.99, 2.13], "C2–Pt(s)": [2.18], "C4–Pt(s)": [2.3], "C6–Pt(s)": [2.26], "C8–Pt(s)": [2.02, 2.06], "O10–Pt(s)": [2.03, 2.08]}, "own_bonds_Å": {"C1–C2": 1.43, "C2–C4": 1.47, "C4–C6": 1.43, "C6–C8": 1.44, "C8–H9": 1.39}, "bader_charge_e": -0.77, "bader_charges_e": {"C1": -0.24, "C2": -0.03, "C4": -0.03, "C6": -0.04, "C8": -0.3, "O10": -0.79}, "work_function_eV": {"clean": 5.95, "with_it": 5.24}, "d_band_centre_of_the_bonded_atoms_when_clean_eV": -2.18, "largest_move_of_a_slab_atom_Å": 0.32, "wavenumbers_cm-1": "1512i 183 219 300 323 329 382 402 436 466 487 530 560 628 798 806 839 904 935 1066 1128 1161 1173 1307 1332 1361 1387 3028 3046 3071", "structure_Å": "C1 0.00 0.00 1.12; C2 -0.87 0.69 2.02; H3 -0.48 1.44 2.71; C4 -2.23 0.19 2.28; H5 -2.84 0.84 2.91; C6 -2.67 -1.17 2.15; H7 -3.57 -1.44 2.71; C8 -1.96 -2.23 1.50; H9 -1.72 -3.57 1.78; O10 -1.37 -4.75 1.52; Pt(s) -0.55 -1.63 0.11; Pt(s) -0.97 1.54 0.01; Pt(s) 1.70 0.30 0.16; Pt(s) -3.24 -0.10 0.24; Pt(s) -3.01 -2.94 -0.08; Pt(s) -2.49 -5.81 0.13; Pt(s) -0.06 -4.33 0.03"}}, "run_times": ["a search for a fragment's poses with the learned potential PET-MAD (85 atoms): 866 s on 16 vCPUs (Intel Xeon).", "a search for a step's saddles with the learned potential PET-MAD (86 atoms): 2,334 s on 16 vCPUs (Intel Xeon).", "rev-vdW-DF2 search for a saddle and its ends in our DFT code, with the learned potential PET-MAD choosing the steps, 2 runs (86 atoms): 1,150 to 1,883 s each on 16 vCPUs (AMD EPYC).", "rev-vdW-DF2 relaxation of a slab in our DFT code (76 atoms): 85 s on 16 vCPUs (Intel Xeon).", "rev-vdW-DF2 single point on a slab in our DFT code, with a search for lower electronic states, 3 runs (76 to 86 atoms): 26 to 515 s each on 16 vCPUs (AMD EPYC).", "r²SCAN+rVV10 single point on a slab in our DFT code, with a search for lower electronic states, 2 runs (76 to 86 atoms): 201 to 765 s each on 16 vCPUs (AMD EPYC, Intel Xeon).", "optB88-vdW single point on a slab in our DFT code, with a search for lower electronic states, 2 runs (76 to 86 atoms): 106 to 175 s each on 16 vCPUs (AMD EPYC, Intel Xeon).", "RPBE single point on a slab in our DFT code, with a search for lower electronic states, 2 runs (76 to 86 atoms): 69 to 88 s each on 16 vCPUs (AMD EPYC, Intel Xeon).", "searches for saddles and their ends with a learned potential, and not DFT (86 atoms): 20 s on one shared H100.", "rev-vdW-DF2 force constants of an adsorbate by finite differences in our DFT code, 2 runs (86 atoms): 599 to 728 s each on 16 vCPUs (AMD EPYC)."]}